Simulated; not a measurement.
{"formula": "Mg6ZrO8", "space_group": "Fm-3m", "property": "point defect", "of": {"defect": "F on O's site", "site": ["O", "24e", 0.2404, 0, 0]}, "method": {"name": "r²SCAN supercell at one k-point, searched from several starting structures in PBEsol, relaxed in VASP, given its energies by single points in our DFT code, corrected for its size, and set against HSE06's band edges", "program": "VASP 6.6.1 for the supercells' structures, with our DFT code for their energies, our DFT code for the band edges and the permittivity, our DFT code for the search for higher spins, and pydefect 0.10.1 for the correction", "known_error": "Twenty donors' levels were 0.15 eV from measured ones on average, but the seven deeper than 0.1 eV were 0.4 off and the worst 1.4; formation energies were 0.5 eV off for Schottky and Frenkel pairs, nearly all in halides, and a like calculation of neutral oxygen vacancies was 0.8 eV off. All those tests but the oxygen vacancies' had VASP's energies for the supercells, and not our DFT code's. For those energies the cells weren't relaxed again in our DFT code, which would usually change the energies only slightly. A capture's relaxation and emission peak are more sensitive to that."}, "notes": ["The remaining notes are on the crystal's structure and ground state.", "The gap in r²SCAN is typically 20 to 30% too narrow, by our tests."], "caution": "Some of these results are doubtful; see the notes after them.", "structure": {"cell": {"a": 8.577}, "sites": [["Mg", "24d", 0, 0.25, 0.25], ["Zr", "4a", 0, 0, 0], ["O", "8c", 0.25, 0.25, 0.25], ["O", "24e", 0.2404, 0, 0]], "relaxed_in": "r²SCAN", "starting_structure": "a guess, made by putting other elements into a structure that a learned potential had relaxed, and scaling its cell"}, "values": {"host_band_gap_eV": 6.21, "stable_charges": [1, 0], "further_charges_may_be_stable": true, "transition_levels": [{"charges": "+1/0", "above_valence_band_eV": 4.8, "below_conduction_band_eV": 1.41, "kind": "electron localised at the defect"}], "formation_energy_with_fermi_level_at_valence_band_top_eV": {"+1": -3.67, "0": 1.14, "-1": 8.25}, "formation_energy_with_fermi_level_in_mid_gap_eV": -0.56, "growth_for_these_energies": {"favours_the_defect": "most", "chemical_potentials_from_elements_at_0_K_eV": {"F": -5.49, "O": -5.42}, "in_equilibrium_with": ["the phases into which the crystal would decompose, in its place", "solid MgO from the Materials Project", "solid ZrO₂ from the Materials Project", "solid MgF₂ from the Materials Project", "solid ZrO (structure by analogy)"]}, "unpaired_electrons": {"+1": 0, "0": 1}, "capture_of_a_carrier": {"charge_before": 0, "captures": "hole", "zero_phonon_line_eV": 4.8, "relaxation_energy_eV": 1.41, "mean_phonon_energy_meV": 67, "huang_rhys_factor": 20.9, "classical_barrier_to_nonradiative_capture_eV": 2.05, "emission_peak_if_radiative_eV": 3.4, "emission_width_at_300_K_eV": 0.78}}, "ground_state": {"method": "r²SCAN", "program": "our DFT code", "energy_above_hull_meV_per_atom": 139, "magnetic_order": "none"}, "notes_on_the_results": {"notes": ["The perfect crystal gains by a distortion that a defect or a carrier set off in another calculation, so it is probably unstable at 0 K, and these numbers are for the undistorted form.", "Charges from +1 to −3 were calculated, in a supercell of 90 atoms whose images lie 10.5 Å apart. There, at one mean-value k-point, away from Γ, VASP relaxed 16 defect structures with PBEsol, and then, with r²SCAN, the best at each charge that the defect held. A relaxation stops, often at its first step in the second functional, once it is predicted to gain under 4 meV more in the first or 8 meV in the second, and that gain is counted. One that runs out of steps may have up to 50 meV left. The size correction (after Kumagai and Oba) uses a static permittivity of 12.2. Of two sites it is on the one that is lowest at a charge of +1, by 0.38 eV in PBEsol. Its other charges were started only there, and on another site its levels may differ.", "Aligned by the mean electrostatic potential, HSE06's valence-band top lies 0.87 eV below r²SCAN's, and its conduction-band bottom 0.06 eV above r²SCAN's, whose gap is 5.28 eV with the supercell's settings. Unless it is said below, a deep level stays put while those edges move, so its depth changes by that edge's shift.", "The formation energies and levels are from single points in our DFT code with r²SCAN, at the same k-point, on the structures that VASP relaxed: the perfect cell's and the defect's at charges of +1, 0, −1, −2 and −3, and also as the trapped electron distorts it. The elements' energies are our DFT code's too, as the chemical potentials are. The structures, the spins, the orbitals that decide which states count and the relaxation that follows a capture are VASP's. So are r²SCAN's own gap and band edges above, and the energy by which the perfect crystal traps a carrier, which therefore compares only roughly with the energies here.", "At the level (+1/0) the electron is localised on a single Zr (one with 1 F and 5 O neighbours). Its energy is taken from the orbital that it fills, in the distorted cell with that orbital empty, since r²SCAN would spread it out, and moves with the conduction-band bottom from r²SCAN to HSE06. It isn't known whether the defect can turn negative, since no starting structure put a second electron into the first one's distortion.", "At a charge of +1, it has 1 Zr at 2.23 Å and 4 Mg at 2.27 Å, where O had 1 Zr at 2.06 Å and 4 Mg at 2.15 Å. At a charge of 0 the defect has the localised electron. 77% of its orbital is on one Zr, with 6% on one O nearby. The Zr's 5 bonds to O, of 1.97 to 2.04 Å, lengthen by between 0.02 and 0.14 Å, and its bond to F, of 2.23 Å, lengthens by 0.01 Å.", "These energies put the crystal 139 meV per atom above its competing phases of other formulas, so it is taken as level with them, which narrows the chemical potentials' range or fixes them.", "Where a closed shell's last filled and first empty orbitals lay close in energy and were at least partly localised, our DFT code relaxed it in r²SCAN both without spin and as a triplet. For the charge of −1, where they lay 0.99 eV apart, the triplet was then relaxed in VASP too, and there it lies 0.07 eV lower than the closed shell, and so takes its place. So the spin at −1 is unsure in r²SCAN. No state with opposed spins and no net moment was sought.", "At a charge of 0 the defect can capture a hole from the valence-band top, which frees 4.80 eV. The atoms then move, by 2.3 amu^½ Å in mass-weighted distance, and give 1.41 eV to phonons, so the emission peaks at 3.40 eV. Of that relaxation, 0.47 eV is the correction for the cell's size, mostly for the ions' polarisation beyond it. The motion and its forces are only those within the cell. By the forces that set off that motion, the phonons' mean energy is 67 meV, and so the Huang–Rhys factor is 21. That makes the band 0.72 eV wide at half its height in the cold, and 0.78 eV at 300 K. The two states' parabolas cross 2.1 eV up, which is the classical barrier to capture without light. Any error in HSE06's gap passes into these energies. Stiff modes rule the phonons' mean energy, so the Huang–Rhys factor is a lower bound. The hole is taken from its band's edge, though by this method it first traps itself in this crystal, by 0.58 eV, which would lower the zero-phonon line by as much. In our tests in GaN, this method's emission peaks were 0.15 to 0.9 eV too low.", "By this method an electron also traps itself in the perfect crystal, by 0.56 eV, so no more than the rest of its depth binds it to the defect.", "With the Fermi level at the valence-band top, the formation energy is 14.95 eV at a charge of −2. By these runs that charge is never stable, and in a larger cell the defect may not keep it.", "F₂ and O₂ are taken as no richer than at 1000 K and 1 bar, and all else is at 0 K. With the Fermi level less than 3.67 eV above the valence-band top its energy is below zero, so it would form until it had pushed the Fermi level back. No growth is in equilibrium with so unstable a crystal. Its own atoms' chemical potentials are on average 0.14 eV higher than those that are used, and one element's may be many times that, which would shift the formation energies, but not the levels.", "Only the nearest neighbours are listed, so longer bonds may be left out. HSE06 often makes so wide a gap too narrow, by a few tenths of an eV or, in the widest, by over 2 eV, so levels may lie further from one edge or both than is given, and one just inside the true gap may be missed. The edges' error also passes into the formation energies of charged states, and of those with a shallow or localised carrier."]}, "run_times": {"this_property": ["Our DFT code, r²SCAN single point (15 atoms, 4×4×4 k-mesh): 4 s on 4 vCPUs (AMD EPYC).", "Our DFT code, HSE06 single point with band energies (15 atoms, 3×3×3 k-mesh, bands at 1 k-point): 13 s on 16 vCPUs (AMD EPYC).", "Our DFT code, r²SCAN single point with band energies (15 atoms, 5×5×5 k-mesh, bands at 4 k-points): 6 s on 4 vCPUs (AMD EPYC).", "Our DFT code, r²SCAN DFPT Γ-point phonons, permittivity and Born charges with their ground state (15 atoms, 4×4×4 k-mesh, further k-points of its own for the field's response): 17 s on 16 vCPUs (AMD EPYC).", "pydefect, finite-size charge corrections, 24 runs: 2 to 4 s each on 4 vCPUs (AMD EPYC), summing to 53 s.", "Our DFT code, r²SCAN relaxation of a supercell's atoms, to compare its spins, 2 runs (90 atoms, 1 k-point): 93 s (2 steps) and 14 min (spin-polarised, 4 steps) on 4 vCPUs (Intel Xeon).", "Our DFT code, r²SCAN single point, 7 runs (90 atoms, 1 k-point): from 23 s to 59 s (spin-polarised, charged cell) on 4 vCPUs (Intel Xeon), summing to 4.5 min.", "Our DFT code, r²SCAN single point with band energies (15 atoms, 5×5×5 k-mesh, bands at 16 k-points): 8 s on 4 vCPUs (Intel Xeon).", "Its runs, timed or not, include those on the perfect crystal, and any on an element, but not those behind its hull of competing phases."]}}